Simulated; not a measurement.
{"formula": "K2HfH6", "space_group": "P-62m", "property": "point defect", "of": {"defect": "H vacancy", "site": ["H", "3g", 0.6916, 0, 0.5]}, "method": {"name": "HSE06 supercell at one k-point, with the atoms held where r²SCAN left them after a search in PBEsol, and corrected for its size", "program": "VASP 6.6.1, with our DFT code for the band gap and the permittivities, and pydefect 0.10.1 for the correction", "known_error": "Seven anion vacancies' levels were 0.5 eV from measured ones on average."}, "notes": ["The remaining notes are on the crystal's structure and ground state.", "The gap in r²SCAN is typically 20 to 30% too narrow, by our tests."], "caution": "Some of these results are doubtful; see the notes after them.", "structure": {"cell": {"a": 6.318, "c": 3.257}, "sites": [["K", "2c", "1/3", "2/3", 0], ["Hf", "1b", 0, 0, 0.5], ["H", "3f", 0.1972, 0, 0], ["H", "3g", 0.6916, 0, 0.5]], "relaxed_in": "r²SCAN", "starting_structure": "a guess, made by putting other elements into another crystal's structure, and relaxing or resizing it with learned potentials"}, "values": {"host_band_gap_eV": 4.88, "stable_charges": [1, 0, -1], "transition_levels": [{"charges": "+1/0", "above_valence_band_eV": 2.86, "below_conduction_band_eV": 2.03}, {"charges": "0/-1", "above_valence_band_eV": 4.64, "below_conduction_band_eV": 0.24}]}, "ground_state": {"method": "r²SCAN", "program": "our DFT code", "energy_above_hull_meV_per_atom": 0, "magnetic_order": "none"}, "notes_on_the_results": {"notes": ["Charges from +1 to −1 were calculated, in a supercell of 81 atoms whose images lie 9.8 Å apart. There, at one mean-value k-point, away from Γ, VASP relaxed seven defect structures with PBEsol, and then, with r²SCAN, the best at each charge that the defect held. A relaxation stops, often at its first step in the second functional, once it is predicted to gain under 4 meV more in the first or 8 meV in the second, and that gain is counted. One that runs out of steps may have up to 50 meV left. The size correction (after Kumagai and Oba) uses a static permittivity of 5.9 to 8.9 by axis. Of two sites it is on the one that is lowest at a charge of +1, by 0.28 eV in PBEsol. Its other charges were started only there, and on another site its levels may differ.", "VASP then ran HSE06 on three of the defect's structures and on the perfect cell, with the atoms held. Those are the states that were stable in r²SCAN or might become so, and the hybrid hasn't tested any other charge. The valence-band top is the perfect cell's highest level, moved by r²SCAN's step from its k-point to the true top, and the gap of 4.9 eV is HSE06's by our DFT code. These values leave out spin–orbit coupling, which narrows the ground state's gap by 0.10 eV.", "As the Fermi level rises through the gap, the defect's charge goes from +1 to 0, then −1. (+1/0) lies 2.86 eV above the valence-band top and 2.03 eV below the conduction-band bottom. (0/−1) lies 4.64 eV above the valence-band top and 0.24 eV below the conduction-band bottom.", "Counting from the valence-band top, the study from r²SCAN's energies, in the same gap, has (+1/0) at 2.81 eV; (0/−1) at 4.59 eV.", "At a charge of +1, its nearest Hf (at first 1.95 Å away) moves about 0.25 Å outwards, and its 4 nearest H (at first 2.36 Å away) move about 0.15 Å inwards. At a charge of 0, with one unpaired electron and 73% of the atoms' spin on one Hf, its nearest Hf (at first 1.95 Å away) moves about 0.15 Å outwards, and its 4 nearest H (at first 2.36 Å away) move about 0.05 Å inwards. At a charge of −1, its nearest Hf (at first 1.95 Å away) moves about 0.15 Å outwards, and its 4 nearest H (at first 2.36 Å away) move about 0.05 Å inwards.", "In the study in r²SCAN, the last electron at a charge of −1 is bound hardly more deeply, if at all, than one that traps itself in the perfect crystal, which gains perhaps 0.20 eV with its self-interaction avoided. So it may belong or pass to the host, and that charge may not be stable. HSE06 often makes so wide a gap too narrow, by a few tenths of an eV or, in the widest, by over 2 eV, so levels may lie further from one edge or both than is given, and one just inside the true gap may be missed."]}, "run_times": {"this_property": ["Our DFT code, r²SCAN single point (9 atoms, 112 k-points): 7 s on 4 vCPUs (Intel Xeon).", "Our DFT code, HSE06 single point with band energies (9 atoms, 54 k-points, bands at 4 k-points): 17 s on 16 vCPUs (Intel Xeon).", "Our DFT code, r²SCAN single point with band energies (9 atoms, 225 k-points, bands at 4 k-points): 13 s on 4 vCPUs (Intel Xeon).", "Our DFT code, r²SCAN DFPT Γ-point phonons, permittivity and Born charges with their ground state (9 atoms, 112 k-points, further k-points of its own for the field's response): 12 s on 16 vCPUs (Intel Xeon).", "pydefect, finite-size charge corrections, 8 runs: 2 to 4 s each on 4 vCPUs, summing to 20 s.", "Its runs, timed or not, include those on the perfect crystal, and the semilocal search for the defect's structures."]}}